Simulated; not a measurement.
{"formula": "Ba2MnS3", "space_group": "Cmcm", "property": "electric field gradients and quadrupole couplings", "method": {"name": "r²SCAN+rVV10", "program": "dft", "known_error": "In our tests on 74 crystals, none a known magnet or with a U, 83 quadrupole couplings lay typically 10% from the measured ones, but small ones can be far off, and in four salts with nearly degenerate d orbitals Fe's Mössbauer splittings were mostly 1.6 to 3 times too large."}, "notes": ["The gradients are for atoms at rest. Vzz is the tensor's principal value of largest size. A coupling is the size of eQVzz/h, for the isotope's tabulated quadrupole moment Q (Stone, IAEA, INDC(NDS)-0833, 2021). A site's number counts its element's sites in the structure's order.", "The gradients are those of the magnetic state, whose order, uneven filling of the orbitals or slight distortion can give a site a gradient or an asymmetry that the structure's symmetry forbids. Where it makes a site's atoms differ, the largest is given. An NQR line leaves out the hyperfine field of that order, which would split it.", "The remaining notes are on the crystal's structure and ground state.", "Without a U, the gap in r²SCAN+rVV10 of a compound with moments on an open d shell can be several times too narrow.", "r²SCAN+rVV10 can choose the wrong magnetic order, or give one to a crystal that really has none."], "caution": "Some of these results are doubtful; see the notes after them.", "values": {"sites": {"Ba1": {"Vzz_1e21_V_per_m2": -8.82, "asymmetry": 0.98, "isotope": "137Ba", "quadrupole_coupling_size_MHz": 50.3, "highest_NQR_line_MHz": 28.9}, "Ba2": {"Vzz_1e21_V_per_m2": -7.75, "asymmetry": 0.26, "isotope": "137Ba", "quadrupole_coupling_size_MHz": 44.2, "highest_NQR_line_MHz": 22.4}, "Mn": {"Vzz_1e21_V_per_m2": -2.94, "asymmetry": 0.27, "Vzz_axis": "along c", "isotope": "55Mn", "quadrupole_coupling_size_MHz": 23.5, "highest_NQR_line_MHz": 6.94}, "S1": {"Vzz_1e21_V_per_m2": 5.19, "asymmetry": 0.5, "isotope": "33S", "quadrupole_coupling_size_MHz": 8.71, "highest_NQR_line_MHz": 4.53}, "S2": {"Vzz_1e21_V_per_m2": 3.55, "asymmetry": 0.33, "isotope": "33S", "quadrupole_coupling_size_MHz": 5.96, "highest_NQR_line_MHz": 3.04}}}, "structure": {"cell": {"a": 4.259, "b": 13.432, "c": 12.246}, "sites": [["Ba", "4a", 0, 0, 0], ["Ba", "4c", 0, 0.2517, 0.25], ["Mn", "4c", 0, 0.5333, 0.25], ["S", "4c", 0, 0.9366, 0.25], ["S", "8f", 0, 0.3575, 0.5987]], "relaxed_in": "r²SCAN+rVV10", "starting_structure": "a calculated one from the Open Quantum Materials Database"}, "ground_state": {"method": "r²SCAN+rVV10", "program": "dft", "energy_above_hull_meV_per_atom": 92, "magnetic_order": "antiferromagnetic"}, "notes_on_the_results": {"notes": ["By Löwdin's projections, Mn's d orbitals hold 5.39 electrons, and dxy + dx²−y² − (dxz + dyz)/2 − dz² is −0.03, with z along the axis of Vzz. These counts move charge from anions to cations, so they compare only between sites with like neighbours, and to about 0.03 electron. A positive imbalance makes Vzz more positive, but uneven p orbitals, which aren't counted, often outweigh it.", "Where the asymmetry is near 1, Vzz's sign and axis say little.", "The remaining notes are on the crystal's structure and ground state.", "The crystal lies 92 meV per atom above another structure of this formula, a measured one (COD 4344297) in space group Pnma."]}, "run_times": {"this_property": ["r²SCAN+rVV10 single point with electric field gradients (24 atoms, 60 k-points, spin-polarised): 39 s on 16 vCPUs (AMD EPYC).", "r²SCAN+rVV10 single point (24 atoms, 60 k-points, spin-polarised): 50 s on 16 vCPUs (AMD EPYC).", "Together these used 24 vCPU-minutes."]}}